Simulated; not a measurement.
{"fragment": "cyclo[CH2CH2CH2CHCH2CH2CHCH]", "formula": "C8H13", "face": "Ir(100)", "about": "Part of a network of reactions for the thermal atomic layer deposition of Ir on itself. The slab was cut from the crystal at rev-vdW-DF2's lattice (a = 3.859 Å), and is 7.7 Å thick, with its lowest 60% of atoms held. In rev-vdW-DF2 its surface energy is 22% above that of the lowest face that was tried, (111). In rev-vdW-DF2's tests of this slab with Cl, CO and an adatom, a finer k-mesh than the energies' moved an energy of adsorption by up to 0.009 eV (0.5%), a wider cell (where the site was the same) by 0.02 eV (0.9%), and more held layers by 0.06 eV (3.3%), where the percentages are of those energies' mean size. This face is as it was cut. A real clean Ir(100) takes on a denser, nearly hexagonal top layer, which many adsorbates undo, and which wasn't calculated.", "method": "Plane-wave PAW DFT. rev-vdW-DF2 made the structures and vibrations, from starts that learned potentials proposed, and r²SCAN+rVV10, optB88-vdW and RPBE are single points on those structures. optB88-vdW is close kin to rev-vdW-DF2, so their agreement shows little, and RPBE has no dispersion, so it binds large fragments too weakly. A star marks what is adsorbed. Each fragment is alone in its cell on a clean face, where a film that grows is crowded and rough. Energies are electronic, with no zero-point energy unless they say so. The slab is Ir80, with its lowest 48 atoms held, in a cell of 1.19 nm² by 25 Å, with a dipole correction. Its k-mesh is 2×2 shifted for structures and 3×3 shifted for energies, which are extrapolated from a Gaussian smearing of 0.2 eV. Each energy had a search for lower electronic states. rev-vdW-DF2's also tested for a magnet, and the other methods have spin only where it found one. Free molecules and solids were relaxed in rev-vdW-DF2 too, in cells and meshes of their own, and each method has one cutoff for them and the slab. Atoms count as bonded within 1.22 times the sum of their covalent radii plus 0.1 Å, and hollows of different stacking aren't told apart. Wavenumbers are with the slab held still, so by the reduced mass the stretch of a bond to one of its atoms is too low, by up to about half where that atom is much the lighter.", "search": "The learned potential PET-MAD relaxed 112 starts, which were made by docking it at random sites. It then tried 96 changes to the lowest. Another learned potential relaxed 144 more starts. DFT relaxed 5 of the proposed structures.", "known_errors": ["Against 9 binding energies of H, O and small molecules on Ru, Rh and Ir, derived from measurements, the mean absolute error was 0.33 eV (29% of the mean size) in rev-vdW-DF2, 0.49 (43%) in r²SCAN+rVV10, 0.33 (29%) in optB88-vdW and 0.29 (25%) in RPBE. In rev-vdW-DF2, all of them were too strong. RPBE's error is mostly that of NH₃ and two alkanes, which it binds too weakly or not at all. In rev-vdW-DF2, 7 differences between them of over 0.2 eV (0.61 on average) were 25% off, and 100% had the right sign. So rev-vdW-DF2 missed our pass mark (0.2 eV and 25%, with differences under 50% off and 85% right in sign). Trends between faces are barely tested. No measured case had a halogen, a precursor or a large ligand, or was on Mo or a compound.", "A random 75 early fragments were searched again, about three times as hard and from another seed. In rev-vdW-DF2 that found a state over 0.1 eV lower (3% of a mean formation energy) in 6 of them, by at most 0.8 eV. The larger ones among them had had about 50 to 65 starts on PET-MAD, where later ones have 112."], "first_starts_that_became_something_else_on_PET-MAD": {"cyclo[CCH2CH2CHCH2CH2CH2CH]* + H*": 10, "cyclo[CCH2CH2CH2CHCH2CH2CH]* + H*": 8, "cyclo[CCH2CH2CH2CH2CH2CH2CH]*": 3, "[CH]1[CH2][CH2][CH2][CH]2[CH2][CH2][CH]12*": 3, "others": 9}, "formation_energy_eV": {"reaction": "8 CH4(g) → cyclo[CH2CH2CH2CHCH2CH2CHCH]* + 9.5 H2(g)", "rev-vdW-DF2": 5.26, "r²SCAN+rVV10": 5.77, "optB88-vdW": 5.29, "RPBE": 8.42, "range": "3.16 eV, 51% of their mean size (0.51 eV without RPBE)", "signs": "agree"}, "in_rev-vdW-DF2": {"bonded": "C to 1 Ir (×3); H to 1 Ir", "bonds_to_the_slab_Å": {"C1–Ir(s)": [2.14], "C3–Ir(s)": [2.18], "H10–Ir(s)": [1.91], "C14–Ir(s)": [2.15]}, "own_bonds_Å": {"C1–C3": 1.5, "C3–C5": 1.52, "C5–C8": 1.52, "C8–H10": 1.15, "C8–C11": 1.52, "C11–C14": 1.53, "C14–C16": 1.53, "C1–C19": 1.53, "C16–C19": 1.53}, "bader_charge_e": -0.1, "bader_charges_e": {"C1": -0.11, "C3": -0.1, "C5": 0.05, "C8": 0.03, "C11": 0.04, "C14": -0.11, "C16": 0.04, "C19": 0.04}, "work_function_eV": {"clean": 5.81, "with_it": 4.73}, "d_band_centre_of_the_bonded_atoms_when_clean_eV": -2.02, "largest_move_of_a_slab_atom_Å": 0.1, "wavenumbers_cm-1": "81 85 103 171 210 239 248 310 329 369 387 431 504 513 569 592 705 764 780 799 809 849 879 930 963 970 1004 1017 1042 1058 1113 1116 1142 1183 1187 1230 1239 1257 1263 1270 1296 1326 1331 1342 1351 1354 1388 1398 1401 1425 2402 2796 2824 2853 2862 2869 2871 2890 2902 2928 2938 2951 2952", "poses_and_their_eV_above_it_on_the_structures_mesh": [["C to 1 Ir (×3); H to 1 Ir", 0.0], ["C to 1 Ir (×3); H to 1 Ir", 0.07], ["C to 1 Ir (×3); H to 1 Ir", 0.15], ["C to 1 Ir; C to 2 Ir (×2); H to 1 Ir (×2)", 0.39]], "structure_Å": "C1 0.00 0.00 2.11; H2 -0.18 -1.09 2.16; C3 1.49 0.21 2.14; H4 1.98 -0.76 2.34; C5 2.10 1.23 3.10; H6 1.75 0.97 4.12; H7 3.18 1.05 3.10; C8 1.91 2.73 2.91; H9 2.62 3.24 3.59; H10 2.38 3.02 1.91; C11 0.58 3.46 3.07; H12 0.28 3.38 4.13; H13 0.81 4.53 2.90; C14 -0.68 3.13 2.25; H15 -1.30 4.04 2.29; C16 -1.54 2.03 2.85; H17 -1.93 2.42 3.82; H18 -2.43 1.87 2.22; C19 -0.90 0.67 3.15; H20 -1.72 -0.03 3.38; H21 -0.31 0.76 4.08; Ir(s) -0.53 0.27 0.05; Ir(s) 2.17 0.29 0.07; Ir(s) 2.22 3.05 0.00; Ir(s) -0.53 3.03 0.10"}, "run_times": ["a search for a fragment's poses with the learned potential PET-MAD (101 atoms): 1,784 s on 16 vCPUs (Intel Xeon).", "relaxations with a learned potential, and not DFT (101 atoms): 39 s on one shared H100.", "rev-vdW-DF2 relaxation of a slab, 6 runs (80 to 101 atoms): 58 to 347 s each on 16 vCPUs (AMD EPYC, Intel Xeon).", "rev-vdW-DF2 single point on a slab, with a search for lower electronic states, 3 runs (80 to 101 atoms): 29 to 865 s each on 16 vCPUs (AMD EPYC, Intel Xeon).", "r²SCAN+rVV10 single point on a slab, with a search for lower electronic states, 2 runs (80 to 101 atoms): 193 to 659 s each on 16 vCPUs (AMD EPYC, Intel Xeon).", "optB88-vdW single point on a slab, with a search for lower electronic states, 2 runs (80 to 101 atoms): 49 to 259 s each on 16 vCPUs (AMD EPYC, Intel Xeon).", "RPBE single point on a slab, with a search for lower electronic states, 2 runs (80 to 101 atoms): 56 to 64 s each on 16 vCPUs (AMD EPYC).", "rev-vdW-DF2 force constants of an adsorbate by finite differences in the DFT code, 4 runs (101 atoms): 584 to 1,036 s each on 16 vCPUs (AMD EPYC, Intel Xeon)."]}